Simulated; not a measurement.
{"formula": "CoSi", "space_group": "P2_13", "property": "relaxed structure and ground state", "method": {"name": "PBE+D3", "program": "dft", "in_general": "The crystal is relaxed with density functional theory in a plane-wave PAW code, using PBE+D3, with spin. That is PBE, a GGA functional, with the D3(BJ) correction for dispersion forces. DFT starts from a learned potential's guess (PET-MAD or PET-OMat) where that lies near the starting structure, and from the starting structure too where the guess goes far. A few collinear magnetic orders are tried wherever a moment survives, and the relaxation keeps the starting symmetry unless such an order lowers it. All this is at 0 K, for perfectly ordered crystals, without zero-point energy, spin–orbit coupling or a Hubbard U."}, "structure": {"cell": {"a": 4.381}, "sites": [["Co", "4a", 0.1039, 0.1039, 0.1039], ["Si", "4a", 0.4064, 0.4064, 0.4064]], "relaxed_in": "PBE+D3", "starting_structure": "a measured one from the Crystallography Open Database", "before_relaxation": {"space_group": "P2_13", "cell": {"a": 4.438}, "sites": [["Co", "4a", 0.11, 0.11, 0.11], ["Si", "4a", 0.407, 0.407, 0.407]]}}, "values": {"volume_Å3_per_atom": 10.51, "density_g_per_cm3": 6.87, "formation_energy_eV_per_atom": -0.738, "band_gap_eV": 0.0, "magnetic_order": "none"}, "measured": ["Measured at an unlisted temperature: a = 4.438 Å (Boren, Arkiv foer Kemi, Mineralogi och Geologi, A 11, 1, 1933; COD 1010036). Cells that old were often given in kX units, and so may be 0.2% too short. The relaxed volume is 3.8% smaller. In the measured cell, the relaxed fractional coordinates put every atom within 0.05 Å of its measured place."], "notes_on_the_results": {"notes": ["Relaxed CoSi: space group P2_13, 8 atoms in the primitive cell, 10.51 Å³ per atom, 6.87 g/cm³", "Neighbours: Co has 7 Si (1 at 2.30, 3 at 2.31 and 3 at 2.40 Å) and 6 Co at 2.70 Å. Si has 7 Co (1 at 2.30, 3 at 2.31 and 3 at 2.40 Å) and 6 Si at 2.71 Å.", "Formation energy: −0.738 eV per atom, from ferromagnetic hcp Co (space group P6_3/mmc) and Si (space group Fd-3m).", "Magnetism: no moments. No lower state came from starting with parallel or opposed spins.", "Band gap (PBE+D3): none, as the valence and conduction bands overlap, by at least 0.22 eV. The density of states at the Fermi level, averaged over about 0.1 eV, is 0.16 per eV per atom."]}, "run_times": {"this_calculation": ["The learned potential PET-OMat, first guess at the structure, which DFT may not use (8 atoms): 12 s on 4 vCPUs (AMD EPYC).", "PBE+D3 single point, 7 runs: from 3 s (8 atoms, 432 k-points, light settings) to 11 s (16 atoms, 6×6×6 k-mesh, spin-polarised, light settings) on 4 vCPUs (AMD EPYC), summing to 43 s.", "PBE+D3 single point, 3 runs (16 atoms, 216 k-points, spin-polarised, light settings): 7 to 20 s each on 16 vCPUs, summing to 34 s.", "PBE+D3 relaxation (8 atoms, 432 k-points, 7 steps): 7 s on 4 vCPUs (AMD EPYC).", "PBE+D3 single point with band energies, 3 runs (8 atoms, 9×9×9 k-mesh): from 4 s (bands at 9 k-points) to 14 s (bands at 508 k-points) on 4 vCPUs (AMD EPYC), summing to 25 s.", "s-dftd3, D3 dispersion energies at several volumes (8 atoms): 1 s on 4 vCPUs (AMD EPYC).", "Together these used 15 vCPU-minutes."]}}